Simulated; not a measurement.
{"formula": "La3ZnGaSe7", "space_group": "P6_3", "property": "point defect", "of": {"defect": "Al on Zn's site"}, "method": {"name": "HSE06 supercell at one k-point, with the atoms held where r²SCAN+rVV10 left them after a search in PBEsol, and corrected for its size", "program": "VASP 6.6.1, with our DFT code for the band gap and the permittivities, and pydefect 0.10.1 for the correction"}, "notes": ["Charges from +1 to −1 were calculated, in a supercell of 48 atoms whose images lie 10.6 Å apart. There, at one mean-value k-point, away from Γ, VASP relaxed eleven defect structures with PBEsol, and then, with r²SCAN+rVV10, the best at each charge that the defect held. A relaxation stops, often at its first step in the second functional, once it is predicted to gain under 4 meV more in the first or 8 meV in the second, and that gain is counted. One that runs out of steps may have up to 50 meV left. The size correction (after Kumagai and Oba) uses a static permittivity of 15.5 to 16.6 by axis.", "Only the nearest neighbours are listed, so longer bonds may be left out.", "The remaining notes are on the crystal's structure and ground state.", "The gap in r²SCAN+rVV10 is typically 20 to 30% too narrow, by our tests."], "caution": "Some of these results are doubtful; see the notes after them.", "structure": {"cell": {"a": 10.616, "c": 6.366}, "sites": [["La", "6c", 0.1458, 0.3744, 0], ["Zn", "2a", 0, 0, 0.4359], ["Ga", "2b", "1/3", "2/3", 0.5872], ["Se", "2b", "1/3", "2/3", 0.2146], ["Se", "6c", 0.0934, 0.5736, 0.7328], ["Se", "6c", 0.1007, 0.2547, 0.4677]], "relaxed_in": "r²SCAN+rVV10", "starting_structure": "a guess, made by putting other elements into another crystal's structure, and relaxing or resizing it with learned potentials"}, "values": {"host_band_gap_eV": 2.45, "stable_charges": [1, 0, -1], "transition_levels": [{"charges": "+1/0", "above_valence_band_eV": 1.36, "below_conduction_band_eV": 1.09}, {"charges": "0/-1", "above_valence_band_eV": 1.75, "below_conduction_band_eV": 0.7}]}, "ground_state": {"method": "r²SCAN+rVV10", "program": "our DFT code", "energy_above_hull_meV_per_atom": 0, "magnetic_order": "none"}, "notes_on_the_results": {"notes": ["VASP then ran HSE06 on three of the defect's structures and on the perfect cell, with the atoms held. Those are the states that were stable in r²SCAN or might become so, and the hybrid hasn't tested any other charge. The valence-band top is the perfect cell's highest level, moved by r²SCAN's step from its k-point to the true top, and the gap of 2.5 eV is HSE06's by our DFT code.", "As the Fermi level rises through the gap, the defect's charge goes from +1 to 0, then −1. (+1/0) lies 1.36 eV above the valence-band top and 1.09 eV below the conduction-band bottom. (0/−1) lies 1.75 eV above the valence-band top and 0.70 eV below the conduction-band bottom.", "Counting from the valence-band top, the study from r²SCAN+rVV10's energies, in the same gap, has (+1/0) at 1.22 eV; (0/−1) at 1.69 eV.", "At a charge of +1, it has 3 Se at 2.38 Å, where Zn had 3 Se at 2.37 Å, and lies 0.6 Å off the site. At a charge of 0, with one unpaired electron and 50% of the atoms' spin on one Al and one Zn, it has 3 Se at 2.41 Å and 1 Zn at 2.57 Å, where Zn had 3 Se at 2.37 Å, and lies 0.5 Å off the site. At a charge of −1, it has 1 Zn at 2.36 Å and 3 Se at 2.44 Å, where Zn had 3 Se at 2.37 Å, and lies 0.4 Å off the site.", "Much of the conduction-band bottom lies on La, whose 4f levels r²SCAN+rVV10 misplaces, so the defect's levels are less sure than usual.", "HSE06 often makes so wide a gap too narrow, by a few tenths of an eV or, in the widest, by over 2 eV, so levels may lie further from one edge or both than is given, and one just inside the true gap may be missed."], "on_the_method": {"known_error": "Twenty donors' levels were 0.13 eV from measured ones on average, but the eight deeper than 0.1 eV were 0.3 off and the worst 1.2."}}, "run_times": {"this_property": ["Our DFT code, r²SCAN single point (24 atoms, 36 k-points): 31 s on 4 vCPUs (AMD EPYC).", "Our DFT code, r²SCAN single point (24 atoms, 96 k-points): 16 s on 16 vCPUs (AMD EPYC).", "Our DFT code, r²SCAN single point with band energies, 2 runs (24 atoms, 36 k-points): 29 s (bands at 37 k-points) and 53 s (bands at 55 k-points) on 16 vCPUs (AMD EPYC).", "Our DFT code, r²SCAN single point with band energies, 2 runs (24 atoms): 40 s (36 k-points, bands at 6 k-points) and 63 s (45 k-points, bands at 4 k-points) on 4 vCPUs.", "Our DFT code, HSE06 single point with band energies (24 atoms, 36 k-points, bands at 3 k-points): 8.3 min on 32 vCPUs (Intel Xeon).", "Our DFT code, r²SCAN DFPT Γ-point phonons, permittivity and Born charges with their ground state (24 atoms, 45 k-points, further k-points of its own for the field's response): 7.8 min on 16 vCPUs (Intel Xeon).", "pydefect, finite-size charge corrections, 11 runs: 2 to 3 s each on 4 vCPUs (AMD EPYC), summing to 28 s.", "Its runs, timed or not, include those on the perfect crystal, and the semilocal search for the defect's structures."]}}